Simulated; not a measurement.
{"step": "Ru(CH2CHCH2)2(cod)* → Ru(CH2CHCH2)(CH2CHCH)(cod)* + H*", "covered_by": "O*, 12 in the cell, or 7.5 a nm²", "abbreviations": {"cod": "1,5-cyclooctadiene, C8H12"}, "face": "Ru(0001)", "about": "Part of a network of reactions for the thermal atomic layer deposition of Ru on itself. The slab was cut from the crystal at rev-vdW-DF2's lattice (a = 2.711, c = 4.276 Å), and is 6.4 Å thick, with its lowest 50% of atoms held. In rev-vdW-DF2's tests of this slab with Cl, CO and an adatom, a finer k-mesh than the energies' moved an energy of adsorption by up to 0.01 eV (0.5%), a wider cell (where the site was the same) by 0.01 eV (0.6%), and more held layers by 0.07 eV (3.3%), where the percentages are of those energies' mean size.", "method": "Plane-wave PAW DFT in our DFT code. rev-vdW-DF2 made the structures and vibrations, from starts that learned potentials proposed, and r²SCAN+rVV10, optB88-vdW and RPBE are single points on those structures. optB88-vdW is close kin to rev-vdW-DF2, so their agreement shows little. RPBE has no dispersion, so it binds large fragments too weakly, to the slab and to each other. A star marks what is adsorbed. Energies are electronic, with no zero-point energy unless they say so. PET-MAD ran with D3 dispersion. The slab is Ru100, with its lowest 50 atoms held, in a cell of 1.59 nm² by 27.5 Å, with a dipole correction. Its k-mesh is 2×2 shifted for structures and 3×3 shifted for energies, which are extrapolated from a Gaussian smearing of 0.2 eV. Each energy had a search for lower electronic states. rev-vdW-DF2's also tested for a magnet, and the other methods have spin only where it found one. In a bond or a structure the slab's atoms are marked (s) and the layer's (l), and z is from the slab's highest atom under the layer alone. Atoms count as bonded within 1.22 times the sum of their covalent radii plus 0.1 Å, and hollows of different stacking aren't told apart. Wavenumbers are with the slab held still, so by the reduced mass the stretch of a bond to one of its atoms is too low, by up to about half where that atom is much the lighter. The layer is held still too, so the stretch of a heavy atom's bond to one of its light atoms can be several times too low. The layer's copies are spectators, and whatever the equation names is added to them. Every structure has that same count, which stay whole on the slab but are arranged anew, and its energy is taken against the layer alone, as its own search arranged it, which needn't be the lowest way. What is added can squeeze the spectators into the rest of a small cell, which can cost more than on a wide face at this coverage. Only a metal atom that is added, bare or in a complex, may bond to spectators, and not if one of its ligands is their like. Any other bond to one counts as another species, and so as another step. Whether such a layer would form, or last at a process's temperature, isn't tested here. Each reactant and product is at its lowest found, in a cell of its own with the whole layer. But Ru(CH2CHCH2)2(cod)* was sought by landing the free molecule, so a lower form may lie behind a barrier. A path may pass through such a form, and the values still count from the given one.", "the_layer_alone_in_rev-vdW-DF2": {"copies_by_their_bonds": {"O to 3 Ru": 12}}, "search": "The learned potential PET-MAD began 18 scans and 40 guesses with the bonds half made, tried tops in 64 further arrangements of the spectators, and refined the lowest. DFT tried 2 of its lowest paths, and a lower one may exist. Moves between sites, of the spectators too, are taken to be faster than the step.", "known_errors": ["Against 15 barriers of small molecules on Ru, Rh, Ir and NiAl, derived from measurements (three are those of functionals that match molecular beams, one of them RPBE), the mean absolute error was 0.41 eV (46% of the mean size) in rev-vdW-DF2, 0.50 (55%) in r²SCAN+rVV10, 0.35 (39%) in optB88-vdW and 0.16 (18%) in RPBE. On average rev-vdW-DF2 put the 7 from the gas 0.56 eV (77%) too low, the 5 splittings on the surface 0.29 eV (31%) too low and the 3 recombinations 0.28 eV (22%) too high. In rev-vdW-DF2, 29 differences between them of over 0.2 eV (0.87 on average) were 58% off, and 86% had the right sign. So rev-vdW-DF2 missed our pass mark (0.2 eV and 25%, with differences under 50% off and 85% right in sign). RPBE met it. Trends between faces are barely tested. No measured case had a halogen, a precursor or a large ligand, or was on Mo or a silicide.", "In all 26 whole reactions that were checked against tabulated enthalpies (of metal halides, carbonyls and RuO₄), all four methods put the way from the gaseous precursor to the film too far uphill, by a mean 1.6 to 1.9 eV a molecule (47% to 57% of the mean size). Their spread doesn't show this error, and how it's shared among the steps is unknown.", "That check is of clean faces. Among spectators only two values were checked, water's binding among O on Ru and CO's barrier to burning among O on Rh (with 0.44 of a layer, against the measured 0.5), and the mean absolute error was 0.18 eV (20% of the mean size) in rev-vdW-DF2, 0.33 (37%) in r²SCAN+rVV10, 0.18 (21%) in optB88-vdW and 0.27 (30%) in RPBE. These are too few for a pass.", "A lower arrangement may exist. A fragment that is no step's reactant has seldom had such a start.", "Of 161 random states and tops on covered faces, a search twice as long from another seed found one lower by over 0.1 eV for 29 (18%), by 1.12 eV at most, and only a higher one for 25. It found one for 1 of the 2 that had none.", "In 14 random cases with no spin in the narrower cells, VASP's r²SCAN+rVV10 gave the saddles' heights over their two ends within 0.008 eV of this program's on average (1.0% of their mean size), and 0.04 eV at worst."], "outcome": "The top is a saddle that was converged on DFT's forces, with a negative curvature along its mode. DFT relaxations from its two sides gave the structures before and after it. Those could stop at 0.05 eV/Å, so either may be a shelf and no true minimum.", "top_above_the_reactants_eV": {"covered": {"rev-vdW-DF2": 0.67, "r²SCAN+rVV10": 0.76, "optB88-vdW": 0.69, "RPBE": 0.78, "range": "0.11 eV, 15% of their mean size (0.09 eV without RPBE)"}, "clean": {"rev-vdW-DF2": 0.21, "r²SCAN+rVV10": 0.23, "optB88-vdW": 0.25, "RPBE": 0.24}}, "top_above_the_free_molecule_eV": {"covered": {"rev-vdW-DF2": -0.82, "r²SCAN+rVV10": -1.14, "optB88-vdW": -0.97, "RPBE": 1.08, "range": "2.22 eV, 221% of their mean size (0.32 eV without RPBE)", "signs": "differ, but only by RPBE's"}, "clean": {"rev-vdW-DF2": -1.26, "r²SCAN+rVV10": -1.66, "optB88-vdW": -1.2, "RPBE": 0.72}}, "rise_of_the_top_from_the_clean_face_eV": {"rev-vdW-DF2": 0.44, "r²SCAN+rVV10": 0.52, "optB88-vdW": 0.23, "RPBE": 0.37, "range": "0.29 eV, 74% of their mean size (0.29 eV without RPBE)", "signs": "agree"}, "rates": {"about": "By transition-state theory, at kT/h over the highest in free energy of the top and the two sides, with no tunnelling, diffusion or count of equivalent paths. Where two fragments meet, a constant is per site, and is to be multiplied by both coverages. The adsorbate's atoms vibrate harmonically on a rigid slab, with imaginary modes and those under 50 cm⁻¹ raised to that, which understates the entropy of what is loosely bound. They leave out the layer's own vibrations and the entropy of its arrangements. The products apart have no energy here, so no rise to them is counted.", "°C": [200, 300, 400], "forward": {"rev-vdW-DF2_zero_point_change_to_the_top_eV": -0.15, "rev-vdW-DF2_prefactor_over_the_top_at_300_°C_per_s": "2.9e+12", "log10_rate_constant_per_s": {"rev-vdW-DF2": [6.8, 7.8, 8.6], "r²SCAN+rVV10": [5.9, 7.1, 7.9], "optB88-vdW": [6.7, 7.7, 8.5], "RPBE": [5.7, 6.9, 7.8], "range": [1.1, 0.9, 0.8], "range_without_RPBE": [0.9, 0.7, 0.7]}}, "from_the_gas": {"about": "Of an ideal gas that is trapped at every collision, and then either leaves or takes this step, on 15 sites a nm². It assumes a free way to where the path begins, which may be a ready hole in the layer, so the real chance may be orders of magnitude lower.", "collisions_per_site_and_s_at_10_Pa": [4700.0, 4300.0, 4000.0], "log10_chance_per_collision_if_the_way_in_is_free": {"rev-vdW-DF2": [0.0, 0.0, 0.0], "r²SCAN+rVV10": [0.0, 0.0, 0.0], "optB88-vdW": [0.0, 0.0, 0.0], "RPBE": [-15.6, -13.6, -12.1], "range": [15.6, 13.6, 12.1], "range_without_RPBE": [0.0, 0.0, 0.0]}}}, "in_rev-vdW-DF2": {"apart": {"Ru(CH2CHCH2)2(cod)*": "C to 1 Ru (×2)"}, "along_the_path": {"before": {"eV_against_the_top_on_the_structures_mesh": -0.66, "parting_C15–H16_Å": 1.1, "bonded": "C to 1 Ru"}, "top": {"eV_against_the_top_on_the_structures_mesh": 0.0, "parting_C15–H16_Å": 1.69, "bonded": "C to 2 Ru; H to 1 Ru"}, "after": {"eV_against_the_top_on_the_structures_mesh": -0.38, "parting_C15–H16_Å": 2.67, "bonded": "C to 2 Ru; H to 3 Ru"}}, "at_the_top": {"bonds_to_the_slab_Å": {"C15–Ru(s)": [2.12, 2.24], "H16–Ru(s)": [1.66]}, "own_bonds_Å": {"Ru1–C2": 2.17, "Ru1–C5": 2.18, "C2–C5": 1.43, "Ru1–C7": 2.26, "C5–C7": 1.4, "Ru1–C10": 2.19, "Ru1–C13": 2.23, "C10–C13": 1.42, "C13–C15": 1.44, "Ru1–C18": 2.29, "Ru1–C20": 2.27, "C18–C20": 1.39, "C20–C22": 1.5, "C22–C25": 1.54, "Ru1–C28": 2.25, "C25–C28": 1.52, "Ru1–C30": 2.22, "C28–C30": 1.41, "C30–C32": 1.51, "C18–C35": 1.52, "C32–C35": 1.54}, "bader_charge_e": 0.28, "bader_charges_e": {"Ru1": 0.73, "C2": -0.09, "C5": -0.06, "C7": -0.11, "C10": -0.1, "C13": -0.08, "C15": -0.31, "C18": -0.1, "C20": -0.1, "C22": 0.04, "C25": 0.05, "C28": -0.12, "C30": -0.08, "C32": 0.06, "C35": 0.05}, "work_function_eV": {"the_layer_alone": 6.06, "with_it": 4.43}, "wavenumbers_cm-1": "706i 34 38 52 66 82 103 142 171 186 202 213 221 238 252 270 276 295 308 315 331 348 371 381 395 407 429 467 482 500 552 571 629 672 679 763 770 779 790 794 821 830 844 856 861 878 905 915 930 944 951 959 970 976 987 992 1002 1006 1010 1061 1087 1125 1151 1164 1172 1192 1210 1213 1218 1221 1236 1240 1285 1291 1316 1323 1354 1368 1379 1396 1404 1426 1435 1459 1463 1463 1474 1494 1502 1773 2897 2901 2931 2952 2960 2964 2991 2997 3002 3015 3023 3024 3025 3042 3048 3051 3058 3058 3095 3104 3137", "to_the_nearest_spectators_Å": ["H8–O(l) 2.25", "H14–O(l) 2.33", "H27–O(l) 2.45"], "structure_Å": "Ru1 0.00 0.00 4.27; C2 -1.03 0.99 5.91; H3 -1.48 0.26 6.58; H4 -0.47 1.78 6.42; C5 -1.68 1.33 4.68; H6 -1.56 2.34 4.27; C7 -2.20 0.31 3.87; H8 -2.51 0.56 2.85; H9 -2.70 -0.56 4.29; C10 1.08 1.86 3.85; H11 2.16 1.70 3.88; H12 0.74 2.73 4.42; C13 0.37 1.51 2.68; H14 -0.56 2.03 2.43; C15 0.93 0.57 1.74; H16 -0.10 -0.76 1.57; H17 1.82 0.08 2.14; C18 -0.75 -1.87 5.37; H19 -1.80 -1.67 5.61; C20 -0.46 -2.22 4.05; H21 -1.30 -2.24 3.34; C22 0.78 -2.94 3.62; H23 0.66 -4.02 3.81; H24 0.86 -2.86 2.52; C25 2.08 -2.40 4.25; H26 2.31 -2.94 5.18; H27 2.91 -2.61 3.55; C28 2.04 -0.91 4.52; H29 2.74 -0.32 3.92; C30 1.63 -0.35 5.74; H31 2.03 0.64 6.00; C32 1.14 -1.14 6.93; H33 2.00 -1.59 7.45; H34 0.67 -0.44 7.64; C35 0.12 -2.24 6.55; H36 0.64 -3.18 6.34; H37 -0.53 -2.43 7.42; Ru(s) 1.48 1.89 0.02; Ru(s) 0.16 -0.34 -0.01; O(l) -3.95 0.31 1.14; O(l) -2.38 2.82 1.21; O(l) 2.82 -1.98 1.19"}}, "notes": ["In RPBE the reactant lies above the free molecule at this structure, so barriers and rates from that state mean little there."], "doubts": ["The barrier to getting through the layer from the gas has no estimate here, and may be what limits this step.", "Some of these results are doubtful; see the notes after them."], "notes_on_the_results": {"doubts": ["On PET-MAD 13 of 112 starts of Ru(CH2CHCH2)2(cod)* on the clean face broke up, so it may split as it lands. Its state is only the lowest that stayed whole."]}, "run_times": ["a search for a fragment's layers with the learned potential PET-MAD (137 atoms): 3,325 s on 16 vCPUs (AMD EPYC).", "anneals by molecular dynamics, and relaxations with a learned potential, and not DFT (112 atoms): 113 s on one shared H100.", "relaxations with a learned potential, and not DFT (112 atoms): 1 s on one shared H100.", "rev-vdW-DF2 relaxation of a slab in our DFT code, 4 runs (112 atoms): 83 to 99 s each on 16 vCPUs (AMD EPYC).", "rev-vdW-DF2 single point on a slab in our DFT code, with a search for lower electronic states, 3 runs (112 atoms): 66 to 700 s each on 16 vCPUs (AMD EPYC).", "a search for a fragment's poses with the learned potential PET-MAD (137 atoms): 1,658 s on 16 vCPUs (Intel Xeon).", "a search for a step's saddles with the learned potential PET-MAD, 2 runs (137 to 149 atoms): 1,523 to 1,681 s each on 16 vCPUs (Intel Xeon).", "a search for a fragment's poses among spectators with the learned potential PET-MAD (149 atoms): 546 s on 16 vCPUs (Intel Xeon).", "rev-vdW-DF2 search for a saddle and its ends in our DFT code, with the learned potential PET-MAD choosing the steps (149 atoms): 3,573 s on 16 vCPUs (Intel Xeon).", "r²SCAN+rVV10 single point on a slab in our DFT code, with a search for lower electronic states, 2 runs (112 to 149 atoms): 411 to 727 s each on 16 vCPUs (AMD EPYC, Intel Xeon).", "optB88-vdW single point on a slab in our DFT code, with a search for lower electronic states, 2 runs (112 to 149 atoms): 93 to 176 s each on 16 vCPUs (AMD EPYC).", "RPBE single point on a slab in our DFT code, with a search for lower electronic states, 2 runs (112 to 149 atoms): 111 to 155 s each on 16 vCPUs (AMD EPYC, Intel Xeon).", "a run of our DFT code that needed more memory (149 atoms): 350 s on 16 vCPUs (AMD EPYC).", "rev-vdW-DF2 single point on a slab in our DFT code, with a search for lower electronic states (149 atoms): 541 s on 32 vCPUs (AMD EPYC).", "rev-vdW-DF2 force constants of an adsorbate by finite differences in our DFT code, 7 runs (149 atoms): 984 to 3,846 s each on 16 vCPUs (AMD EPYC, Intel Xeon)."]}